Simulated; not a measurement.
{"formula": "NiCl6F2", "space_group": "C2/m", "property": "Bader charges", "method": {"name": "r²SCAN+U+rVV10 (U = 2.4 eV on Ni), with Bader's analysis of the density", "program": "our DFT code", "known_error": "In our tests on over 100 crystals, our DFT code's and VASP's mean charges of an element differed by 0.01 e in the median, and by about 0.3 e at most, in perchlorates, where our DFT code's match a calculation with all the electrons."}, "notes": ["Sites are numbered by element in the order of the structure's list, and are given only where an element's atoms differ by 0.05 e or more.", "A Bader charge is not an oxidation state: in a salt it's usually smaller, and in an alloy it also counts how the atoms share the space.", "Our own script averages the atoms' charges, and gives any maximum of the density on a bond between two like atoms of a non-metal or metalloid to those atoms.", "Electrons between the atoms, as in an electride, count as an atom's unless the density has a maximum there.", "The remaining notes are on the crystal's structure and ground state.", "r²SCAN+U+rVV10 can choose the wrong magnetic order, or give one to a crystal that really has none."], "caution": "The crystal's structure or ground state is in some doubt; see the notes after the results.", "structure": {"cell": {"a": 16.26, "b": 2.95, "c": 7.691, "beta": 99.28}, "sites": [["Ni", "2a", 0, 0, 0], ["Cl", "4i", 0.1483, 0, 0.4213], ["Cl", "4i", 0.15, 0, 0.6823], ["Cl", "4i", 0.1527, 0, 0.0535], ["F", "4i", 0.4997, 0, 0.1636]], "relaxed_in": "r²SCAN+U+rVV10 (U = 2.4 eV on Ni)", "starting_structure": "a calculated one from the Alexandria database"}, "values": {"mean_charges_e": {"Ni": 1.45, "Cl": -0.01, "F": -0.71}, "charges_of_unlike_sites_e": {"Cl1": 0.13, "Cl2": 0.13, "Cl3": -0.28}, "mean_basin_volumes_Å3": {"Ni": 8.7, "Cl": 23.3, "F": 14.0}}, "ground_state": {"method": "r²SCAN+U+rVV10", "program": "our DFT code", "energy_above_hull_meV_per_atom": 159, "magnetic_order": "ferromagnetic", "kind_of_order_is_decided_in_this_method": false}, "notes_on_the_results": {"notes": ["The basins leave out 3% of the cell, where the density is under 0.001 electrons per bohr³.", "The remaining notes are on the crystal's structure and ground state.", "The crystal's relaxation began in space group P-1 with 9 atoms in the primitive cell, and ended within 0.03 Å of the higher symmetry of space group C2/m.", "Started from a learned potential's guess instead, DFT relaxes the crystal into another form, with space group P-1 and 21.42 Å³ per atom, which is 15 meV per atom lower, and which the energy above the hull doesn't count.", "The magnetic order is undecided, since the lowest states are too close to rank with confidence.", "The crystal comes out as a metal with its U, which suits insulators: a U favours moments, and an order of charges or orbitals that would open a gap can be missed."]}, "run_times": {"this_property": ["Our DFT code, r²SCAN+U+rVV10 single point with Bader charges (9 atoms, 612 k-points, spin-polarised): 2.5 min on 16 vCPUs (Intel Xeon)."]}}